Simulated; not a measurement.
{"formula": "KMnS2", "space_group": "C2/c", "property": "effective masses", "method": {"name": "r²SCAN without spin–orbit coupling or phonons, as the bare bands' conductivity masses, averaged over each edge's carriers at 300 K", "program": "The DFT code and BoltzTraP2 26.3.1", "known_error": "We have no test on magnets, whose masses depend strongly on the functional."}, "notes": ["A carrier's mass is the harmonic mean over directions.", "The distance to the next band is the least at one k-point, among the states within 0.1 eV of the edge.", "The moments are held in their order, which a real crystal may have lost at 300 K. Another order, even of nearly the same energy, can halve or double a heavy mass.", "Coordinates of k are in the reciprocal axes of the conventional cell.", "The remaining notes are on the crystal's structure and ground state.", "r²SCAN can choose the wrong magnetic order, or give one to a crystal that really has none."], "caution": "Some of these results are doubtful; see the notes after them.", "values": {"electron_mass_mₑ": 1.4, "electron_masses_by_direction_mₑ": {"at 9° from c": 0.58, "at 9° from the normal to the bc plane": 3.2, "along b": 8.9}, "electron_density_of_states_mass_mₑ": 2.4, "effective_density_of_conduction_states_at_300_K_per_cm3": 9.5e+19, "conduction_bottom_at": "Γ", "distance_to_the_next_conduction_band_of_its_spin_eV": 1.62, "hole_mass_mₑ": 2.4, "hole_masses_by_direction_mₑ": {"at 9° from c": 0.9, "at 9° from the normal to the bc plane": 9.2, "along b": 46}, "hole_density_of_states_mass_mₑ": 7.9, "effective_density_of_valence_states_at_300_K_per_cm3": 5.5e+20, "valence_top_at": "zone-boundary point k = (1, 0, −0.5)", "distance_to_the_next_valence_band_of_its_spin_eV": 0.28}, "structure": {"cell": {"a": 8.237, "b": 10.07, "c": 5.961, "beta": 119.34}, "sites": [["K", "4e", 0, 0.1449, 0.25], ["Mn", "4e", 0, 0.514, 0.25], ["S", "8f", 0.2027, 0.4125, 0.1507]], "relaxed_in": "r²SCAN", "starting_structure": "a calculated one, made by putting other elements into a structure from the Materials Project or the Crystallography Open Database and relaxing it with the learned potential PET-OMat"}, "ground_state": {"method": "r²SCAN", "program": "dft", "energy_above_hull_meV_per_atom": 41, "magnetic_order": "antiferromagnetic"}, "notes_on_the_results": {"notes": ["HSE06 puts the valence top at Γ, so the holes' masses may differ from these.", "The gap of these bands, 0.71 eV, is well under HSE06's, 1.52, but HSE06 can overstate the gaps of such compounds, so either may be the nearer.", "The remaining notes are on the crystal's structure and ground state.", "The crystal's relaxation moved far from the starting structure.", "Without a U, the gap in r²SCAN of a compound with moments on an open d shell can be several times too narrow."]}, "run_times": {"this_property": ["r²SCAN single point with band energies, 5 runs (8 atoms, 180 k-points, spin-polarised): from 18 s (bands at 76 k-points) to 45 s (bands at 320 k-points) on 16 vCPUs, summing to 2.5 min.", "BoltzTraP2, band interpolation and Boltzmann transport (8 atoms, 6 bands, 589 irreducible k-points): 7 s on 4 vCPUs (Intel Xeon).", "Together these used 41 vCPU-minutes."]}}